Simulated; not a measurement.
{"material": "amorphous Nd₀.₇Ca₀.₃O₁.₃₅ on GaN", "family": "amorphous insulators on GaN and silicon carbide", "design": {"channel": "GaN", "host": "Nd", "guest": "Ca", "share": 0.3, "nitrogen": 0}, "what": "one periodic stack of partly crystallised Nd₀.₇Ca₀.₃O₁.₃₅ and GaN(0001), with two interfaces", "formula": "Ca13Ga120Nd30H18N120O67", "method": "Quenched from the melt with the learned potential PET-MAD, and partly relaxed in r²SCAN (our DFT code) with the channel's inner planes held. The barriers use this stack's line-up, HSE06 edges for the channel, and dielectric-dependent PBE0 edges for the vibrating glass. The channel is two mirrored halves, whose backs are capped with hydrogen and face each other across a gap.", "check_against_measurements": {"summary": "Barriers for holes were compared with 18 photoemission values from three groups, mostly of simple oxides on GaN. A change of insulator within one group's values was 0.63 eV off, against 1.03 eV for predicting no change, but among the metal oxides alone it was hardly better than predicting no change. Barriers for electrons failed the same check (1.6 eV off, no better than no change), and oxynitrides, the interface's own dipole and the other properties are unchecked.", "properties": {"barrier for holes": {"bar": "missed, with an error in a change of 0.63 eV, where 0.5 was allowed and predicting no change gives 1.03", "least_change_taken_as_resolved": "0.65 eV"}}, "failed": {"barrier for electrons": "an error in a change of 1.63 eV, against a bar of 0.50 and 1.60 for predicting no change"}}, "known_limit": "Against 12 measured cases on GaN and SiC, ten of this method's conduction edges were within about 0.8 eV, as often high as low. MgO's was about 3 eV too low, and that of an oxide of Al and Ti 1.5 eV too high. So a change in the barrier for electrons between insulators was no better than predicting none. Where our DFT code holds a lanthanide's 4f shell in the core, it uses pslibrary's PAW files with an added f projector. That projector was set by agreement with VASP, so a repeat in VASP isn't wholly independent.", "caveats": ["The learned potential treated Nd as La. DFT has Nd with its 4f shell in the core, so the edges leave out any 4f levels.", "By our own rule, a cell is partly crystallised if its cations' strongest Bragg peak is over half a perfect crystal's. Glassy ones have 0.15 to 0.4 of it, and some lie between.", "The hybrid's gaps of these glasses can miss those of real films by about 2 eV either way. Silica's is 9.9 eV against a measured 8.9 (Afanas'ev and Stesmans, 2000), and MgO's barriers on GaN are 2.3 eV for holes and 0.1 for electrons, against a measured 1.2 and 2.8 (Supardan and colleagues, 2019)."], "quench_ps": 13.8, "partly_crystallised": true, "strongest_bragg_peak_of_the_cations": 0.546, "barriers_ev": {"electrons": 1.284, "holes": 0.525}, "r2scan_gap_at_one_k_point_ev": 1.893, "largest_force_left_ev_angstrom": 0.483, "structure_from_learned_potential": {"lattice_angstrom": [[9.567, 5.524, 0.0], [-9.567, 5.524, 0.0], [0.0, 0.0, 48.709]], "sites_fractional": [["Ga", 0.0083, 0.506, 0.5783], ["Ga", 0.1664, 0.8278, 0.577], ["Ga", 0.0086, 0.9932, 0.5756], ["Ga", 0.1647, 0.3294, 0.568], ["Ga", 0.3485, 0.6637, 0.5755], ["Ga", 0.3446, 0.1761, 0.5776], ["Ga", 0.5049, 0.501, 0.5698], ["Ga", 0.6738, 0.8439, 0.5783], ["Ga", 0.4907, 0.9917, 0.5776], ["Ga", 0.6797, 0.3281, 0.5787], ["Ga", 0.821, 0.6561, 0.5767], ["Ga", 0.8397, 0.1654, 0.5779], ["N", 0.1784, 0.6662, 0.5638], ["N", 0.329, 0.0021, 0.5636], ["N", 0.1733, 0.1664, 0.5629], ["N", 0.3347, 0.4926, 0.5607], ["N", 0.506, 0.8351, 0.5628], ["N", 0.5139, 0.3372, 0.5634], ["N", 0.6653, 0.673, 0.5625], ["N", 0.8443, 0.0023, 0.5633], ["N", 0.667, 0.1571, 0.5644], ["N", 0.8383, 0.498, 0.5639], ["N", 0.9951, 0.8202, 0.5631], ["N", 0.001, 0.3364, 0.563], ["Ga", 0.1678, 0.6666, 0.5234], ["Ga", 0.3327, 0.9996, 0.5233], ["Ga", 0.1675, 0.1643, 0.5219], ["Ga", 0.334, 0.5011, 0.5204], ["Ga", 0.5017, 0.8346, 0.523], ["Ga", 0.5021, 0.3319, 0.5224], ["Ga", 0.6687, 0.67, 0.5221], ["Ga", 0.8344, 0.0004, 0.5233], ["Ga", 0.6663, 0.1648, 0.5238], ["Ga", 0.8337, 0.4995, 0.5235], ["Ga", 0.9994, 0.8309, 0.523], ["Ga", 0.9972, 0.3338, 0.5222], ["N", 0.0, 0.5, 0.5096], ["N", 0.1667, 0.8333, 0.5096], ["N", 0.0, 0.0, 0.5096], ["N", 0.1667, 0.3333, 0.5096], ["N", 0.3333, 0.6667, 0.5096], ["N", 0.3333, 0.1667, 0.5096], ["N", 0.5, 0.5, 0.5096], ["N", 0.6667, 0.8333, 0.5096], ["N", 0.5, 0.0, 0.5096], ["N", 0.6667, 0.3333, 0.5096], ["N", 0.8333, 0.6667, 0.5096], ["N", 0.8333, 0.1667, 0.5096], ["Ga", 0.0, 0.5, 0.4694], ["Ga", 0.1667, 0.8333, 0.4694], ["Ga", 0.0, 0.0, 0.4694], ["Ga", 0.1667, 0.3333, 0.4694], ["Ga", 0.3333, 0.6667, 0.4694], ["Ga", 0.3333, 0.1667, 0.4694], ["Ga", 0.5, 0.5, 0.4694], ["Ga", 0.6667, 0.8333, 0.4694], ["Ga", 0.5, 0.0, 0.4694], ["Ga", 0.6667, 0.3333, 0.4694], ["Ga", 0.8333, 0.6667, 0.4694], ["Ga", 0.8333, 0.1667, 0.4694], ["N", 0.1667, 0.6667, 0.4562], ["N", 0.3333, 1.0, 0.4562], ["N", 0.1667, 0.1667, 0.4562], ["N", 0.3333, 0.5, 0.4562], ["N", 0.5, 0.8333, 0.4562], ["N", 0.5, 0.3333, 0.4562], ["N", 0.6667, 0.6667, 0.4562], ["N", 0.8333, 1.0, 0.4562], ["N", 0.6667, 0.1667, 0.4562], ["N", 0.8333, 0.5, 0.4562], ["N", 0.0, 0.8333, 0.4562], ["N", 1.0, 0.3333, 0.4562], ["Ga", 0.1667, 0.6667, 0.4161], ["Ga", 0.3333, 1.0, 0.4161], ["Ga", 0.1667, 0.1667, 0.4161], ["Ga", 0.3333, 0.5, 0.4161], ["Ga", 0.5, 0.8333, 0.4161], ["Ga", 0.5, 0.3333, 0.4161], ["Ga", 0.6667, 0.6667, 0.4161], ["Ga", 0.8333, 1.0, 0.4161], ["Ga", 0.6667, 0.1667, 0.4161], ["Ga", 0.8333, 0.5, 0.4161], ["Ga", 0.0, 0.8333, 0.4161], ["Ga", 1.0, 0.3333, 0.4161], ["N", 0.0, 0.5, 0.4029], ["N", 0.1667, 0.8333, 0.4029], ["N", 0.0, 0.0, 0.4029], ["N", 0.1667, 0.3333, 0.4029], ["N", 0.3333, 0.6667, 0.4029], ["N", 0.3333, 0.1667, 0.4029], ["N", 0.5, 0.5, 0.4029], ["N", 0.6667, 0.8333, 0.4029], ["N", 0.5, 0.0, 0.4029], ["N", 0.6667, 0.3333, 0.4029], ["N", 0.8333, 0.6667, 0.4029], ["N", 0.8333, 0.1667, 0.4029], ["Ga", 0.0, 0.5, 0.3627], ["Ga", 0.1667, 0.8333, 0.3627], ["Ga", 0.0, 0.0, 0.3627], ["Ga", 0.1667, 0.3333, 0.3627], ["Ga", 0.3333, 0.6667, 0.3627], ["Ga", 0.3333, 0.1667, 0.3627], ["Ga", 0.5, 0.5, 0.3627], ["Ga", 0.6667, 0.8333, 0.3627], ["Ga", 0.5, 0.0, 0.3627], ["Ga", 0.6667, 0.3333, 0.3627], ["Ga", 0.8333, 0.6667, 0.3627], ["Ga", 0.8333, 0.1667, 0.3627], ["N", 0.1667, 0.6667, 0.3496], ["N", 0.3333, 1.0, 0.3496], ["N", 0.1667, 0.1667, 0.3496], ["N", 0.3333, 0.5, 0.3496], ["N", 0.5, 0.8333, 0.3496], ["N", 0.5, 0.3333, 0.3496], ["N", 0.6667, 0.6667, 0.3496], ["N", 0.8333, 1.0, 0.3496], ["N", 0.6667, 0.1667, 0.3496], ["N", 0.8333, 0.5, 0.3496], ["N", 0.0, 0.8333, 0.3496], ["N", 1.0, 0.3333, 0.3496], ["H", 0.3333, 1.0, 0.3287], ["H", 0.1667, 0.1667, 0.3287], ["H", 0.3333, 0.5, 0.3287], ["H", 0.5, 0.8333, 0.3287], ["H", 0.6667, 0.6667, 0.3287], ["H", 0.6667, 0.1667, 0.3287], ["H", 0.8333, 0.5, 0.3287], ["H", 0.0, 0.8333, 0.3287], ["H", 1.0, 0.3333, 0.3287], ["Ga", 0.0069, 0.5129, 0.9999], ["Ga", 0.1748, 0.8352, 0.0003], ["Ga", 0.0051, 0.9959, 0.9977], ["Ga", 0.146, 0.3189, 1.0], ["Ga", 0.3397, 0.6633, 0.9977], ["Ga", 0.3382, 0.1781, 0.9998], ["Ga", 0.5036, 0.5016, 0.9983], ["Ga", 0.672, 0.8488, 0.9964], ["Ga", 0.4939, 0.9989, 0.9971], ["Ga", 0.6712, 0.3314, 0.9984], ["Ga", 0.8296, 0.6674, 0.01], ["Ga", 0.8365, 0.1694, 0.0059], ["N", 0.1772, 0.6702, 0.0134], ["N", 0.3347, 0.0075, 0.0129], ["N", 0.1634, 0.1631, 0.0131], ["N", 0.3272, 0.4887, 0.0111], ["N", 0.5018, 0.8357, 0.0115], ["N", 0.5098, 0.3396, 0.0129], ["N", 0.6652, 0.6762, 0.0125], ["N", 0.8414, 0.0036, 0.0125], ["N", 0.6648, 0.1621, 0.0125], ["N", 0.8341, 0.5009, 0.0137], ["N", 0.003, 0.8312, 0.0139], ["N", 0.9957, 0.3416, 0.0146], ["Ga", 0.1691, 0.6675, 0.0532], ["Ga", 0.3343, 0.0016, 0.0529], ["Ga", 0.1666, 0.1662, 0.053], ["Ga", 0.3322, 0.4986, 0.0522], ["Ga", 0.4998, 0.8338, 0.0521], ["Ga", 0.5012, 0.3342, 0.0529], ["Ga", 0.6628, 0.6677, 0.0539], ["Ga", 0.8342, 0.9984, 0.0534], ["Ga", 0.6643, 0.1653, 0.0534], ["Ga", 0.8334, 0.4971, 0.0543], ["Ga", 0.0036, 0.8361, 0.0543], ["Ga", 0.0011, 0.3355, 0.0545], ["N", 0.0, 0.5, 0.0665], ["N", 0.1667, 0.8333, 0.0665], ["N", 0.0, 0.0, 0.0665], ["N", 0.1667, 0.3333, 0.0665], ["N", 0.3333, 0.6667, 0.0665], ["N", 0.3333, 0.1667, 0.0665], ["N", 0.5, 0.5, 0.0665], ["N", 0.6667, 0.8333, 0.0665], ["N", 0.5, 0.0, 0.0665], ["N", 0.6667, 0.3333, 0.0665], ["N", 0.8333, 0.6667, 0.0665], ["N", 0.8333, 0.1667, 0.0665], ["Ga", 0.0, 0.5, 0.1066], ["Ga", 0.1667, 0.8333, 0.1066], ["Ga", 0.0, 0.0, 0.1066], ["Ga", 0.1667, 0.3333, 0.1066], ["Ga", 0.3333, 0.6667, 0.1066], ["Ga", 0.3333, 0.1667, 0.1066], ["Ga", 0.5, 0.5, 0.1066], ["Ga", 0.6667, 0.8333, 0.1066], ["Ga", 0.5, 0.0, 0.1066], ["Ga", 0.6667, 0.3333, 0.1066], ["Ga", 0.8333, 0.6667, 0.1066], ["Ga", 0.8333, 0.1667, 0.1066], ["N", 0.1667, 0.6667, 0.1198], ["N", 0.3333, 1.0, 0.1198], ["N", 0.1667, 0.1667, 0.1198], ["N", 0.3333, 0.5, 0.1198], ["N", 0.5, 0.8333, 0.1198], ["N", 0.5, 0.3333, 0.1198], ["N", 0.6667, 0.6667, 0.1198], ["N", 0.8333, 1.0, 0.1198], ["N", 0.6667, 0.1667, 0.1198], ["N", 0.8333, 0.5, 0.1198], ["N", 0.0, 0.8333, 0.1198], ["N", 1.0, 0.3333, 0.1198], ["Ga", 0.1667, 0.6667, 0.16], ["Ga", 0.3333, 1.0, 0.16], ["Ga", 0.1667, 0.1667, 0.16], ["Ga", 0.3333, 0.5, 0.16], ["Ga", 0.5, 0.8333, 0.16], ["Ga", 0.5, 0.3333, 0.16], ["Ga", 0.6667, 0.6667, 0.16], ["Ga", 0.8333, 1.0, 0.16], ["Ga", 0.6667, 0.1667, 0.16], ["Ga", 0.8333, 0.5, 0.16], ["Ga", 0.0, 0.8333, 0.16], ["Ga", 1.0, 0.3333, 0.16], ["N", 0.0, 0.5, 0.1731], ["N", 0.1667, 0.8333, 0.1731], ["N", 0.0, 0.0, 0.1731], ["N", 0.1667, 0.3333, 0.1731], ["N", 0.3333, 0.6667, 0.1731], ["N", 0.3333, 0.1667, 0.1731], ["N", 0.5, 0.5, 0.1731], ["N", 0.6667, 0.8333, 0.1731], ["N", 0.5, 0.0, 0.1731], ["N", 0.6667, 0.3333, 0.1731], ["N", 0.8333, 0.6667, 0.1731], ["N", 0.8333, 0.1667, 0.1731], ["Ga", 0.0, 0.5, 0.2133], ["Ga", 0.1667, 0.8333, 0.2133], ["Ga", 0.0, 0.0, 0.2133], ["Ga", 0.1667, 0.3333, 0.2133], ["Ga", 0.3333, 0.6667, 0.2133], ["Ga", 0.3333, 0.1667, 0.2133], ["Ga", 0.5, 0.5, 0.2133], ["Ga", 0.6667, 0.8333, 0.2133], ["Ga", 0.5, 0.0, 0.2133], ["Ga", 0.6667, 0.3333, 0.2133], ["Ga", 0.8333, 0.6667, 0.2133], ["Ga", 0.8333, 0.1667, 0.2133], ["N", 0.1667, 0.6667, 0.2264], ["N", 0.3333, 1.0, 0.2264], ["N", 0.1667, 0.1667, 0.2264], ["N", 0.3333, 0.5, 0.2264], ["N", 0.5, 0.8333, 0.2264], ["N", 0.5, 0.3333, 0.2264], ["N", 0.6667, 0.6667, 0.2264], ["N", 0.8333, 1.0, 0.2264], ["N", 0.6667, 0.1667, 0.2264], ["N", 0.8333, 0.5, 0.2264], ["N", 0.0, 0.8333, 0.2264], ["N", 1.0, 0.3333, 0.2264], ["H", 0.3333, 1.0, 0.2474], ["H", 0.1667, 0.1667, 0.2474], ["H", 0.3333, 0.5, 0.2474], ["H", 0.5, 0.8333, 0.2474], ["H", 0.6667, 0.6667, 0.2474], ["H", 0.6667, 0.1667, 0.2474], ["H", 0.8333, 0.5, 0.2474], ["H", 0.0, 0.8333, 0.2474], ["H", 1.0, 0.3333, 0.2474], ["Ca", 0.7363, 0.5686, 0.703], ["O", 0.3946, 0.6266, 0.6102], ["O", 0.307, 0.4001, 0.8457], ["O", 0.028, 0.5201, 0.616], ["O", 0.163, 0.489, 0.9135], ["Ca", 0.6115, 0.0132, 0.6409], ["Nd", 0.602, 0.4022, 0.93], ["O", 0.0177, 0.5498, 0.963], ["O", 0.3532, 0.9616, 0.8078], ["O", 0.1288, 0.1035, 0.6696], ["O", 0.4215, 0.8073, 0.9018], ["O", 0.5991, 0.0089, 0.8403], ["Nd", 0.9754, 0.5772, 0.8272], ["O", 0.6734, 0.7029, 0.7261], ["O", 0.8062, 0.5638, 0.8541], ["Nd", 0.5765, 0.1609, 0.8062], ["Nd", 0.1148, 0.9841, 0.7094], ["O", 0.7453, 0.2012, 0.768], ["O", 0.5487, 0.279, 0.8461], ["O", 0.1709, 0.819, 0.6755], ["O", 0.7947, 0.9305, 0.8953], ["O", 0.6994, 0.8792, 0.6155], ["Nd", 0.1781, 0.063, 0.8078], ["Nd", 0.4463, 0.3553, 0.7518], ["O", 0.2235, 0.6789, 0.8461], ["Nd", 0.9379, 0.6927, 0.6411], ["O", 0.4684, 0.1636, 0.9064], ["Nd", 0.4804, 0.7035, 0.7462], ["O", 0.469, 0.0028, 0.9602], ["O", 0.2914, 0.1918, 0.7184], ["O", 0.6484, 0.3703, 0.7301], ["Ca", 0.9327, 0.0523, 0.9319], ["Nd", 0.8477, 0.7717, 0.8771], ["Nd", 0.5719, 0.8059, 0.8166], ["O", 0.4224, 0.2383, 0.7915], ["Ca", 0.7464, 0.3472, 0.8723], ["O", 0.0489, 0.8397, 0.7914], ["Nd", 0.5779, 0.0348, 0.9207], ["O", 0.1702, 0.1739, 0.9127], ["O", 0.9318, 0.665, 0.732], ["Ca", 0.8252, 0.098, 0.8607], ["O", 0.149, 0.8006, 0.6148], ["Ca", 0.5885, 0.6803, 0.6401], ["O", 0.061, 0.8163, 0.9099], ["O", 0.1234, 0.2596, 0.7781], ["Ca", 0.4009, 0.8909, 0.6962], ["O", 0.0555, 0.2666, 0.9647], ["O", 0.2202, 0.0263, 0.8523], ["Ca", 0.31, 0.5696, 0.8769], ["Ca", 0.0666, 0.6062, 0.7048], ["Ca", 0.2359, 0.7013, 0.9348], ["O", 0.8241, 0.7971, 0.6668], ["Nd", 0.3345, 0.2466, 0.8745], ["O", 0.5025, 0.474, 0.6683], ["Nd", 0.2747, 0.3871, 0.9404], ["O", 0.1723, 0.8303, 0.9629], ["O", 0.3884, 0.7167, 0.7865], ["O", 0.7069, 0.3296, 0.9619], ["O", 0.8864, 0.1813, 0.6146], ["Ca", 0.133, 0.4213, 0.7499], ["O", 0.2686, 0.7301, 0.7313], ["Nd", 0.2707, 0.6844, 0.6387], ["Nd", 0.346, 0.9084, 0.8557], ["Nd", 0.7534, 0.9089, 0.7021], ["O", 0.432, 0.4674, 0.9037], ["Nd", 0.5783, 0.3329, 0.6472], ["O", 0.0555, 0.9867, 0.6119], ["Nd", 0.27, 0.0133, 0.6389], ["O", 0.5357, 0.5246, 0.9611], ["O", 0.3335, 0.4735, 0.728], ["O", 0.707, 0.3051, 0.6155], ["Nd", 0.8179, 0.733, 0.7671], ["O", 0.4858, 0.8004, 0.6648], ["O", 0.9486, 0.3805, 0.7235], ["O", 0.7889, 0.192, 0.9007], ["O", 0.7394, 0.6658, 0.9178], ["O", 0.6985, 0.8999, 0.9594], ["Nd", 0.5736, 0.7199, 0.9288], ["O", 0.0053, 0.953, 0.9613], ["Nd", 0.9215, 0.0232, 0.6407], ["O", 0.7237, 0.8743, 0.782], ["Nd", 0.1094, 0.3523, 0.8196], ["O", 0.3832, 0.2212, 0.6146], ["Nd", 0.9338, 0.7029, 0.9449], ["O", 0.342, 0.2234, 0.9631], ["O", 0.1527, 0.4812, 0.6682], ["Nd", 0.2448, 0.0288, 0.9354], ["O", 0.6471, 0.7009, 0.8462], ["O", 0.4892, 0.1073, 0.6677], ["O", 0.5533, 0.5682, 0.7795], ["O", 0.8246, 0.4737, 0.9131], ["Ca", 0.8556, 0.4492, 0.7602], ["Nd", 0.9329, 0.3683, 0.9322], ["O", 0.362, 0.6464, 0.9606], ["Nd", 0.5919, 0.4896, 0.8238], ["O", 0.7871, 0.5304, 0.7956], ["Nd", 0.2184, 0.767, 0.7767], ["O", 0.4343, 0.9511, 0.6136], ["O", 0.9877, 0.1141, 0.827], ["O", 0.8032, 0.1184, 0.6739], ["O", 0.8312, 0.489, 0.6687], ["O", 0.7516, 0.6147, 0.6129], ["O", 0.9367, 0.9869, 0.7334], ["Ca", 0.8861, 0.0923, 0.773], ["O", 0.5916, 0.9514, 0.7231], ["Nd", 0.2802, 0.3629, 0.6858], ["Nd", 0.923, 0.3492, 0.649], ["Nd", 0.7156, 0.2053, 0.7187], ["O", 0.0648, 0.5217, 0.7848], ["O", 0.9077, 0.349, 0.8418]]}, "structure_after_r2scan": {"lattice_angstrom": [[9.567, 5.524, 0.0], [-9.567, 5.524, 0.0], [0.0, 0.0, 48.709]], "sites_fractional": [["Ga", 0.006, 0.5065, 0.5785], ["Ga", 0.1633, 0.828, 0.578], ["Ga", 0.0055, 0.9931, 0.5765], ["Ga", 0.1637, 0.3304, 0.5695], ["Ga", 0.3443, 0.6644, 0.5766], ["Ga", 0.3418, 0.1751, 0.5779], ["Ga", 0.5045, 0.501, 0.5703], ["Ga", 0.6712, 0.8453, 0.5785], ["Ga", 0.4853, 0.9902, 0.5781], ["Ga", 0.6774, 0.3274, 0.5797], ["Ga", 0.8185, 0.6562, 0.5768], ["Ga", 0.8402, 0.1669, 0.5781], ["N", 0.1757, 0.6674, 0.564], ["N", 0.3257, 0.0017, 0.5635], ["N", 0.1707, 0.1665, 0.5633], ["N", 0.3339, 0.494, 0.5614], ["N", 0.5026, 0.8346, 0.5631], ["N", 0.5119, 0.3364, 0.5637], ["N", 0.6636, 0.6739, 0.5624], ["N", 0.8426, 0.0028, 0.5634], ["N", 0.665, 0.1567, 0.5648], ["N", 0.8352, 0.497, 0.564], ["N", 0.9931, 0.821, 0.5633], ["N", 0.0009, 0.3381, 0.5628], ["Ga", 0.1677, 0.6671, 0.5238], ["Ga", 0.3321, 0.9995, 0.5236], ["Ga", 0.1673, 0.1646, 0.5225], ["Ga", 0.3336, 0.501, 0.5212], ["Ga", 0.5012, 0.8345, 0.5234], ["Ga", 0.5021, 0.3319, 0.5229], ["Ga", 0.6684, 0.6702, 0.5223], ["Ga", 0.8344, 0.0004, 0.5236], ["Ga", 0.6659, 0.1644, 0.5243], ["Ga", 0.8334, 0.4992, 0.5238], ["Ga", 0.9993, 0.831, 0.5234], ["Ga", 0.9976, 0.3342, 0.5225], ["N", 0.0, 0.5, 0.5096], ["N", 0.1667, 0.8333, 0.5096], ["N", 0.0, 0.0, 0.5096], ["N", 0.1667, 0.3333, 0.5096], ["N", 0.3333, 0.6667, 0.5096], ["N", 0.3333, 0.1667, 0.5096], ["N", 0.5, 0.5, 0.5096], ["N", 0.6667, 0.8333, 0.5096], ["N", 0.5, 0.0, 0.5096], ["N", 0.6667, 0.3333, 0.5096], ["N", 0.8333, 0.6667, 0.5096], ["N", 0.8333, 0.1667, 0.5096], ["Ga", 0.0, 0.5, 0.4694], ["Ga", 0.1667, 0.8333, 0.4694], ["Ga", 0.0, 0.0, 0.4694], ["Ga", 0.1667, 0.3333, 0.4694], ["Ga", 0.3333, 0.6667, 0.4694], ["Ga", 0.3333, 0.1667, 0.4694], ["Ga", 0.5, 0.5, 0.4694], ["Ga", 0.6667, 0.8333, 0.4694], ["Ga", 0.5, 0.0, 0.4694], ["Ga", 0.6667, 0.3333, 0.4694], ["Ga", 0.8333, 0.6667, 0.4694], ["Ga", 0.8333, 0.1667, 0.4694], ["N", 0.1667, 0.6667, 0.4562], ["N", 0.3333, 1.0, 0.4562], ["N", 0.1667, 0.1667, 0.4562], ["N", 0.3333, 0.5, 0.4562], ["N", 0.5, 0.8333, 0.4562], ["N", 0.5, 0.3333, 0.4562], ["N", 0.6667, 0.6667, 0.4562], ["N", 0.8333, 1.0, 0.4562], ["N", 0.6667, 0.1667, 0.4562], ["N", 0.8333, 0.5, 0.4562], ["N", 0.0, 0.8333, 0.4562], ["N", 1.0, 0.3333, 0.4562], ["Ga", 0.1667, 0.6667, 0.4161], ["Ga", 0.3333, 1.0, 0.4161], ["Ga", 0.1667, 0.1667, 0.4161], ["Ga", 0.3333, 0.5, 0.4161], ["Ga", 0.5, 0.8333, 0.4161], ["Ga", 0.5, 0.3333, 0.4161], ["Ga", 0.6667, 0.6667, 0.4161], ["Ga", 0.8333, 1.0, 0.4161], ["Ga", 0.6667, 0.1667, 0.4161], ["Ga", 0.8333, 0.5, 0.4161], ["Ga", 0.0, 0.8333, 0.4161], ["Ga", 1.0, 0.3333, 0.4161], ["N", 0.0, 0.5, 0.4029], ["N", 0.1667, 0.8333, 0.4029], ["N", 0.0, 0.0, 0.4029], ["N", 0.1667, 0.3333, 0.4029], ["N", 0.3333, 0.6667, 0.4029], ["N", 0.3333, 0.1667, 0.4029], ["N", 0.5, 0.5, 0.4029], ["N", 0.6667, 0.8333, 0.4029], ["N", 0.5, 0.0, 0.4029], ["N", 0.6667, 0.3333, 0.4029], ["N", 0.8333, 0.6667, 0.4029], ["N", 0.8333, 0.1667, 0.4029], ["Ga", 0.0, 0.5, 0.3627], ["Ga", 0.1667, 0.8333, 0.3627], ["Ga", 0.0, 0.0, 0.3627], ["Ga", 0.1667, 0.3333, 0.3627], ["Ga", 0.3333, 0.6667, 0.3627], ["Ga", 0.3333, 0.1667, 0.3627], ["Ga", 0.5, 0.5, 0.3627], ["Ga", 0.6667, 0.8333, 0.3627], ["Ga", 0.5, 0.0, 0.3627], ["Ga", 0.6667, 0.3333, 0.3627], ["Ga", 0.8333, 0.6667, 0.3627], ["Ga", 0.8333, 0.1667, 0.3627], ["N", 0.1667, 0.6667, 0.3496], ["N", 0.3333, 1.0, 0.3496], ["N", 0.1667, 0.1667, 0.3496], ["N", 0.3333, 0.5, 0.3496], ["N", 0.5, 0.8333, 0.3496], ["N", 0.5, 0.3333, 0.3496], ["N", 0.6667, 0.6667, 0.3496], ["N", 0.8333, 1.0, 0.3496], ["N", 0.6667, 0.1667, 0.3496], ["N", 0.8333, 0.5, 0.3496], ["N", 0.0, 0.8333, 0.3496], ["N", 1.0, 0.3333, 0.3496], ["H", 0.3333, 1.0, 0.3287], ["H", 0.1667, 0.1667, 0.3287], ["H", 0.3333, 0.5, 0.3287], ["H", 0.5, 0.8333, 0.3287], ["H", 0.6667, 0.6667, 0.3287], ["H", 0.6667, 0.1667, 0.3287], ["H", 0.8333, 0.5, 0.3287], ["H", 0.0, 0.8333, 0.3287], ["H", 1.0, 0.3333, 0.3287], ["Ga", 0.0009, 0.5139, 0.9994], ["Ga", 0.1705, 0.8371, 0.9975], ["Ga", 0.9976, 0.9942, 0.9979], ["Ga", 0.1438, 0.3214, 0.0024], ["Ga", 0.3343, 0.6619, 0.9978], ["Ga", 0.3326, 0.1761, 0.9977], ["Ga", 0.4978, 0.4993, 0.9984], ["Ga", 0.6692, 0.8438, 0.9978], ["Ga", 0.4983, 0.9989, 0.9966], ["Ga", 0.6656, 0.3289, 0.9983], ["Ga", 0.8285, 0.6665, 0.0097], ["Ga", 0.8508, 0.1774, 0.9996], ["N", 0.1728, 0.673, 0.0123], ["N", 0.3342, 0.0073, 0.0113], ["N", 0.1601, 0.1627, 0.0128], ["N", 0.3247, 0.4896, 0.0119], ["N", 0.498, 0.832, 0.0119], ["N", 0.5026, 0.3357, 0.0125], ["N", 0.6626, 0.6719, 0.013], ["N", 0.8385, 0.0053, 0.0126], ["N", 0.6721, 0.1638, 0.011], ["N", 0.8284, 0.4983, 0.0139], ["N", 0.0012, 0.8315, 0.0136], ["N", 0.9976, 0.3484, 0.0155], ["Ga", 0.1684, 0.6681, 0.0523], ["Ga", 0.3341, 0.0015, 0.0518], ["Ga", 0.1665, 0.1657, 0.0529], ["Ga", 0.3318, 0.4989, 0.0525], ["Ga", 0.4992, 0.8334, 0.052], ["Ga", 0.5002, 0.3333, 0.0524], ["Ga", 0.6629, 0.6675, 0.0538], ["Ga", 0.8342, 0.0007, 0.0527], ["Ga", 0.667, 0.1652, 0.0519], ["Ga", 0.8329, 0.4967, 0.0541], ["Ga", 0.0036, 0.8362, 0.0539], ["Ga", 0.9992, 0.335, 0.0545], ["N", 0.0, 0.5, 0.0665], ["N", 0.1667, 0.8333, 0.0665], ["N", 0.0, 0.0, 0.0665], ["N", 0.1667, 0.3333, 0.0665], ["N", 0.3333, 0.6667, 0.0665], ["N", 0.3333, 0.1667, 0.0665], ["N", 0.5, 0.5, 0.0665], ["N", 0.6667, 0.8333, 0.0665], ["N", 0.5, 0.0, 0.0665], ["N", 0.6667, 0.3333, 0.0665], ["N", 0.8333, 0.6667, 0.0665], ["N", 0.8333, 0.1667, 0.0665], ["Ga", 0.0, 0.5, 0.1066], ["Ga", 0.1667, 0.8333, 0.1066], ["Ga", 0.0, 0.0, 0.1066], ["Ga", 0.1667, 0.3333, 0.1066], ["Ga", 0.3333, 0.6667, 0.1066], ["Ga", 0.3333, 0.1667, 0.1066], ["Ga", 0.5, 0.5, 0.1066], ["Ga", 0.6667, 0.8333, 0.1066], ["Ga", 0.5, 0.0, 0.1066], ["Ga", 0.6667, 0.3333, 0.1066], ["Ga", 0.8333, 0.6667, 0.1066], ["Ga", 0.8333, 0.1667, 0.1066], ["N", 0.1667, 0.6667, 0.1198], ["N", 0.3333, 1.0, 0.1198], ["N", 0.1667, 0.1667, 0.1198], ["N", 0.3333, 0.5, 0.1198], ["N", 0.5, 0.8333, 0.1198], ["N", 0.5, 0.3333, 0.1198], ["N", 0.6667, 0.6667, 0.1198], ["N", 0.8333, 1.0, 0.1198], ["N", 0.6667, 0.1667, 0.1198], ["N", 0.8333, 0.5, 0.1198], ["N", 0.0, 0.8333, 0.1198], ["N", 1.0, 0.3333, 0.1198], ["Ga", 0.1667, 0.6667, 0.16], ["Ga", 0.3333, 1.0, 0.16], ["Ga", 0.1667, 0.1667, 0.16], ["Ga", 0.3333, 0.5, 0.16], ["Ga", 0.5, 0.8333, 0.16], ["Ga", 0.5, 0.3333, 0.16], ["Ga", 0.6667, 0.6667, 0.16], ["Ga", 0.8333, 1.0, 0.16], ["Ga", 0.6667, 0.1667, 0.16], ["Ga", 0.8333, 0.5, 0.16], ["Ga", 0.0, 0.8333, 0.16], ["Ga", 1.0, 0.3333, 0.16], ["N", 0.0, 0.5, 0.1731], ["N", 0.1667, 0.8333, 0.1731], ["N", 0.0, 0.0, 0.1731], ["N", 0.1667, 0.3333, 0.1731], ["N", 0.3333, 0.6667, 0.1731], ["N", 0.3333, 0.1667, 0.1731], ["N", 0.5, 0.5, 0.1731], ["N", 0.6667, 0.8333, 0.1731], ["N", 0.5, 0.0, 0.1731], ["N", 0.6667, 0.3333, 0.1731], ["N", 0.8333, 0.6667, 0.1731], ["N", 0.8333, 0.1667, 0.1731], ["Ga", 0.0, 0.5, 0.2133], ["Ga", 0.1667, 0.8333, 0.2133], ["Ga", 0.0, 0.0, 0.2133], ["Ga", 0.1667, 0.3333, 0.2133], ["Ga", 0.3333, 0.6667, 0.2133], ["Ga", 0.3333, 0.1667, 0.2133], ["Ga", 0.5, 0.5, 0.2133], ["Ga", 0.6667, 0.8333, 0.2133], ["Ga", 0.5, 0.0, 0.2133], ["Ga", 0.6667, 0.3333, 0.2133], ["Ga", 0.8333, 0.6667, 0.2133], ["Ga", 0.8333, 0.1667, 0.2133], ["N", 0.1667, 0.6667, 0.2264], ["N", 0.3333, 1.0, 0.2264], ["N", 0.1667, 0.1667, 0.2264], ["N", 0.3333, 0.5, 0.2264], ["N", 0.5, 0.8333, 0.2264], ["N", 0.5, 0.3333, 0.2264], ["N", 0.6667, 0.6667, 0.2264], ["N", 0.8333, 1.0, 0.2264], ["N", 0.6667, 0.1667, 0.2264], ["N", 0.8333, 0.5, 0.2264], ["N", 0.0, 0.8333, 0.2264], ["N", 1.0, 0.3333, 0.2264], ["H", 0.3333, 1.0, 0.2474], ["H", 0.1667, 0.1667, 0.2474], ["H", 0.3333, 0.5, 0.2474], ["H", 0.5, 0.8333, 0.2474], ["H", 0.6667, 0.6667, 0.2474], ["H", 0.6667, 0.1667, 0.2474], ["H", 0.8333, 0.5, 0.2474], ["H", 0.0, 0.8333, 0.2474], ["H", 1.0, 0.3333, 0.2474], ["Ca", 0.7114, 0.5761, 0.7008], ["O", 0.3756, 0.6276, 0.6119], ["O", 0.2385, 0.3903, 0.8487], ["O", 0.0217, 0.5216, 0.6161], ["O", 0.1173, 0.4726, 0.9151], ["Ca", 0.5922, 0.0155, 0.641], ["Nd", 0.5616, 0.3939, 0.9306], ["O", 0.9907, 0.5496, 0.9628], ["O", 0.3121, 0.9709, 0.8051], ["O", 0.1183, 0.1049, 0.6691], ["O", 0.3737, 0.7955, 0.9017], ["O", 0.5486, 0.0047, 0.8392], ["Nd", 0.944, 0.5725, 0.8266], ["O", 0.6443, 0.7065, 0.7244], ["O", 0.777, 0.5773, 0.8534], ["Nd", 0.5349, 0.1666, 0.8059], ["Nd", 0.0863, 0.9949, 0.7108], ["O", 0.6909, 0.2087, 0.7681], ["O", 0.5175, 0.2983, 0.8445], ["O", 0.1579, 0.8106, 0.6731], ["O", 0.7101, 0.9086, 0.9002], ["O", 0.6895, 0.8832, 0.6156], ["Nd", 0.1642, 0.0816, 0.803], ["Nd", 0.4316, 0.3769, 0.7502], ["O", 0.1651, 0.6819, 0.8474], ["Nd", 0.9206, 0.6943, 0.6418], ["O", 0.4187, 0.1534, 0.9057], ["Nd", 0.4564, 0.7141, 0.7462], ["O", 0.4773, 0.9841, 0.9597], ["O", 0.2543, 0.2061, 0.7216], ["O", 0.6204, 0.3806, 0.7285], ["Ca", 0.8834, 0.0276, 0.9341], ["Nd", 0.7933, 0.764, 0.8777], ["Nd", 0.5573, 0.8244, 0.8132], ["O", 0.3955, 0.2556, 0.7895], ["Ca", 0.711, 0.3587, 0.8719], ["O", 0.047, 0.8928, 0.7761], ["Nd", 0.5281, 0.0228, 0.9164], ["O", 0.1296, 0.1725, 0.9127], ["O", 0.9062, 0.6664, 0.7296], ["Ca", 0.7583, 0.0733, 0.8644], ["O", 0.1349, 0.7988, 0.6155], ["Ca", 0.5669, 0.6808, 0.6404], ["O", 0.9993, 0.8352, 0.9074], ["O", 0.0621, 0.2396, 0.7818], ["Ca", 0.3794, 0.8962, 0.6962], ["O", 0.9872, 0.2365, 0.9678], ["O", 0.1966, 0.0416, 0.8491], ["Ca", 0.2565, 0.5699, 0.8765], ["Ca", 0.0452, 0.6029, 0.7048], ["Ca", 0.2058, 0.688, 0.9366], ["O", 0.8071, 0.7999, 0.6657], ["Nd", 0.2951, 0.2501, 0.8729], ["O", 0.4802, 0.4693, 0.6685], ["Nd", 0.232, 0.3743, 0.939], ["O", 0.1549, 0.8346, 0.96], ["O", 0.371, 0.7451, 0.7861], ["O", 0.6801, 0.3293, 0.9612], ["O", 0.8982, 0.1914, 0.614], ["Ca", 0.1089, 0.423, 0.7542], ["O", 0.2482, 0.7387, 0.731], ["Nd", 0.2449, 0.6814, 0.6397], ["Nd", 0.3043, 0.9124, 0.8517], ["Nd", 0.7102, 0.9024, 0.6983], ["O", 0.3934, 0.4547, 0.9061], ["Nd", 0.5572, 0.3296, 0.6469], ["O", 0.0423, 0.9836, 0.613], ["Nd", 0.2467, 0.0116, 0.6396], ["O", 0.5122, 0.5181, 0.9614], ["O", 0.3088, 0.4844, 0.7295], ["O", 0.6973, 0.3, 0.6165], ["Nd", 0.8008, 0.7547, 0.7628], ["O", 0.4767, 0.8067, 0.6664], ["O", 0.9167, 0.3688, 0.7273], ["O", 0.7415, 0.1944, 0.9005], ["O", 0.6974, 0.6496, 0.9177], ["O", 0.6897, 0.8692, 0.9609], ["Nd", 0.5403, 0.7142, 0.93], ["O", 0.9889, 0.9514, 0.9614], ["Nd", 0.9087, 0.0255, 0.6413], ["O", 0.7082, 0.8925, 0.7791], ["Nd", 0.036, 0.309, 0.8243], ["O", 0.3734, 0.2172, 0.6149], ["Nd", 0.9004, 0.6973, 0.9418], ["O", 0.319, 0.2179, 0.9614], ["O", 0.1297, 0.4805, 0.6692], ["Nd", 0.1984, 0.0266, 0.9321], ["O", 0.6076, 0.7044, 0.8443], ["O", 0.4691, 0.1138, 0.6678], ["O", 0.5296, 0.5872, 0.7784], ["O", 0.7979, 0.4806, 0.9135], ["Ca", 0.8271, 0.4623, 0.7597], ["Nd", 0.8869, 0.3611, 0.9327], ["O", 0.331, 0.6266, 0.9608], ["Nd", 0.5817, 0.5118, 0.821], ["O", 0.7784, 0.5723, 0.7938], ["Nd", 0.1876, 0.7763, 0.7738], ["O", 0.4163, 0.947, 0.6134], ["O", 0.9307, 0.0936, 0.8381], ["O", 0.7888, 0.1178, 0.6706], ["O", 0.8112, 0.4877, 0.6676], ["O", 0.7423, 0.612, 0.6122], ["O", 0.8992, 0.9917, 0.7278], ["Ca", 0.8414, 0.1004, 0.763], ["O", 0.5744, 0.9654, 0.723], ["Nd", 0.2596, 0.3681, 0.6872], ["Nd", 0.9034, 0.3485, 0.6476], ["Nd", 0.683, 0.2154, 0.7195], ["O", 0.0362, 0.5405, 0.7842], ["O", 0.8566, 0.3492, 0.8398]]}, "definitions": "The barrier for holes is the channel's valence edge less the insulator's, and that for electrons is the insulator's conduction edge less the channel's. By our own rule, the glass's valence edge passes over one filled level for every 20 anions, which in oxides usually puts it 0.2 to 0.7 eV under the highest, and with nitrogen can put it further. Its conduction edge passes over up to as many empty levels that are spread over fewer than ten atoms.", "run_times": ["r²SCAN and HSE06 on the channel's crystal in our DFT code (4 atoms): 11 s on 16 vCPUs (Intel Xeon).", "melt, quench and vibrations of the glass with PET-MAD, 6 runs (94 atoms): 1,432 to 1,549 s each on 4 vCPUs (AMD EPYC).", "r²SCAN relaxation of the glass in our DFT code, 6 runs (94 atoms): 232 to 906 s each on 16 vCPUs (AMD EPYC, Intel Xeon).", "levels of the glass in our DFT code, once with HSE06 and twice with dielectric-dependent PBE0, 6 runs (94 atoms): 239 to 654 s each on 16 vCPUs (AMD EPYC, Intel Xeon).", "melt and quench of the insulator on the channel with PET-MAD, 10 runs (278 atoms): 855 to 1,534 s each on 16 vCPUs (AMD EPYC, Intel Xeon).", "r²SCAN relaxation of the stack in our DFT code, 10 runs (368 atoms): 511 to 2,092 s each on 16 vCPUs (AMD EPYC, Intel Xeon)."]}